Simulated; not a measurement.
{"formula": "Rb2Na4Co2O5", "space_group": "P4_2/mnm", "property": "relaxed structure and formation energy", "method": {"name": "r²SCAN+U (U = 2.3 eV on Co)", "program": "dft", "known_error": "On oxides and halides with a U in our tests, it missed measured formation enthalpies by 0.03 eV per atom and volumes by 1% on average. Its competing phases and elements may have used any of our builds. Put on one zero, their energies agreed within 0.13 meV per atom in nine of ten, but about one magnetic run in fifty ended in another state."}, "notes": ["A learned potential took the relaxation's first steps, and DFT finished it. No distortion of lower symmetry was looked for, except any that an order of spins or orbitals brings, so the crystal may be unstable against one.", "The hull is built from a list of measured and predicted phases of these elements, in the same method. Most of those were relaxed by a learned potential and then loosely by DFT, which in a few left the potential's cell as it was.", "The energies of the metals with a U, and of O₂, F₂ and Cl₂, each have a shift that is fitted to measured formation enthalpies.", "A label such as Na1 counts that element's sites, in the structure's order.", "The formation energy is relative to bcc Rb, bcc Na, Co's fitted energy and O₂'s fitted energy.", "Our list of phases has no other structure of this formula, so none was compared.", "In our tests on oxides, the gap in r²SCAN with a U missed measured ones by 0.5 eV on average, and was about as often too wide as too narrow.", "r²SCAN+U can choose the wrong magnetic order, or give one to a crystal that really has none."], "caution": "Some of these results are doubtful; see the notes after them.", "values": {"formation_energy_eV_per_atom": -1.4, "energy_above_hull_meV_per_atom": 0, "band_gap_eV": 2.41, "gap_is_direct": true, "least_direct_gap_eV": 2.41, "density_g_per_cm3": 3.64, "volume_Å3_per_atom": 16.16, "magnetic_order": "antiferromagnetic", "kind_of_order_is_decided_in_this_method": true, "net_moment_μB_per_formula_unit": 0.0, "dimensions_of_bonding": 3, "is_polar": false, "nearest_neighbours_Å": {"Co–O": 1.81, "Na–O": 2.26, "Rb–O": 2.77}, "neighbours": {"Rb": "7 O (1 at 2.77, 4 at 3.18 and 2 at 3.45 Å), 4 Co (2 at 3.19 and 2 at 3.36 Å) and 6 Na (2 at 3.32 and 4 at 3.44 Å) [4 more O at 4.12 Å]", "Na1": "4 O at 2.44 Å [NaO₄, with angles of 97 and 140°]", "Na2": "5 O (1 at 2.26, 2 at 2.30 and 2 at 2.60 Å) [distorted NaO₅ trigonal bipyramid]", "Co": "3 O (2 at 1.81 and 1 at 1.91 Å) [CoO₃ trigonal plane]", "O1": "2 Co at 1.91 Å (180° apart), 2 Na at 2.26 Å and 2 Rb at 2.77 Å", "O2": "1 Co at 1.81 Å, 4 Na (1 at 2.30, 2 at 2.44 and 1 at 2.60 Å) and 3 Rb (2 at 3.18 and 1 at 3.45 Å)"}, "shortest_distances_of_other_pairs_Å": {"Na–Co": 2.96, "Na–Na": 3.23, "Rb–Rb": 3.57, "Co–Co": 3.82}, "lowest_mixture_of_other_formulas": [{"formula": "RbNa7Co2O6", "space_group": "C2/m", "share_of_atoms": 0.568, "formation_energy_eV_per_atom": -1.414, "structure_is_from": "the Materials Project"}, {"formula": "Rb2CoO2", "space_group": "P2_1/c", "share_of_atoms": 0.296, "formation_energy_eV_per_atom": -1.324, "structure_is_by_analogy": true}, {"formula": "Na10Co4O9", "space_group": "P-1", "share_of_atoms": 0.136, "formation_energy_eV_per_atom": -1.417, "structure_is_from": "the Materials Project"}], "energy_above_that_mixture_meV_per_atom": -12}, "measured": ["Measured at an unlisted temperature: a = 6.476 Å and c = 10.211 Å (Hoppe and Birx, Zeitschrift für anorganische und allgemeine Chemie 557, 171, 1988; COD 1538288). The relaxed volume is 1.9% smaller. In the measured cell, the relaxed fractional coordinates put every atom within 0.03 Å of its measured place.", "Measured: volume 16.47 Å³/atom (diffraction)."], "structure": {"cell": {"a": 6.44, "c": 10.134}, "sites": [["Rb", "4f", 0.304, 0.304, 0], ["Na", "4d", 0, 0.5, 0.25], ["Na", "4e", 0, 0, 0.2234], ["Co", "4g", 0.2098, 0.7902, 0], ["O", "2a", 0, 0, 0], ["O", "8j", 0.2213, 0.2213, 0.3322]], "relaxed_in": "r²SCAN+U (U = 2.3 eV on Co)", "before_relaxation": {"source": "a measured one from the Crystallography Open Database", "space_group": "P4_2/mnm", "cell": {"a": 6.476, "c": 10.211}, "sites": [["Rb", "4f", 0.3036, 0.3036, 0], ["Na", "4d", 0, 0.5, 0.25], ["Na", "4e", 0, 0, 0.2236], ["Co", "4g", 0.2089, 0.7911, 0], ["O", "2a", 0, 0, 0], ["O", "8j", 0.2214, 0.2214, 0.3349]]}}, "notes_on_the_results": {"notes": ["Through its 4 O, Na1 shares edges with 4 Na, and corners with 4 Na (Na–O–Na 138°) and 4 Co. Through its 5 O, Na2 shares edges with 4 Na and 2 Co, and corners with 5 Na (Na–O–Na 139 to 180°) and 2 Co. Through its 3 O, Co shares edges with 2 Na, and corners with 6 Na and 1 Co (Co–O–Co 180°). That count leaves out Rb.", "The relaxed crystal is itself among the listed phases, one from the Materials Project, and the Materials Project or the COD lists a sample in its space group.", "Occupations of the d shells' natural orbitals, out of 1 for each spin, with U = 2.3 eV on Co: Co, majority 1.00 × 2, 0.99 × 2, 0.93 and minority 0.99, 0.86, 0.22, 0.21, 0.11.", "The electrons with a U may settle in several states, and this is the lowest that a search found in this cell.", "The band gap is direct, at Γ."]}, "run_times": {"relaxation_and_ground_state": ["r²SCAN+U single point, 10 runs (26 atoms, spin-polarised): from 27 s to 55 s (both of those: 36 k-points, light settings) on 4 vCPUs (AMD EPYC), summing to 5.9 min.", "r²SCAN+U single point, 7 runs (spin-polarised): from 17 s (52 atoms, 16 k-points, light settings) to 48 s (26 atoms, 96 k-points) on 16 vCPUs (AMD EPYC), summing to 2.9 min.", "r²SCAN+U search for the lowest filling of the orbitals, 2 runs (26 atoms, 8 k-points, spin-polarised, light settings): 24 s to 1.7 min each on 4 vCPUs (AMD EPYC).", "r²SCAN+U relaxation, 2 runs (26 atoms, 36 k-points, spin-polarised): 21 s (5 steps) and 40 s (6 steps) on 16 vCPUs (AMD EPYC).", "r²SCAN+U single point (26 atoms, 36 k-points, light settings): 18 s on 4 vCPUs (AMD EPYC).", "r²SCAN+U single point with band energies, 2 runs (26 atoms, 96 k-points, spin-polarised): 37 s (bands at 5 k-points) and 52 s (bands at 38 k-points) on 16 vCPUs (AMD EPYC).", "Together these used 2.0 vCPU-hours."]}}